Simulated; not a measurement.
{"formula": "Al2(SeO4)3", "space_group": "R-3", "property": "lattice thermal conductivity", "of": {"temperature_K": 300}, "method": {"name": "the phonons' Boltzmann equation with three-phonon, four-phonon and isotope scattering, and wave-like tunnelling between branches, on forces from r²SCAN", "program": "The DFT code, phono3py 4.13 and FourPhonon 1.3, with our own scripts for the force constants", "known_error": "Our test against measurement left out runs that failed such a check."}, "notes": ["The crystal is taken as perfectly ordered, and any mixing of its elements on one kind of site, as in a solid solution, would usually lower the conductivity, and greatly if their masses differ widely.", "An element's sites are numbered in the order in which the structure lists them.", "Wavevectors q are in the reciprocal axes of the conventional cell.", "The remaining notes are on the crystal's structure and ground state.", "The gap in r²SCAN is typically 20 to 30% too narrow, by our tests."], "caution": "Some of these results are doubtful; see the notes after them.", "values": {"conductivity_W_per_m_K": null}, "structure": {"cell": {"a": 8.309, "c": 22.288}, "sites": [["Al", "6c", 0, 0, 0.1422], ["Al", "6c", 0, 0, 0.3514], ["Se", "18f", 0.0024, 0.2871, 0.7489], ["O", "18f", 0.0151, 0.8164, 0.1872], ["O", "18f", 0.0343, 0.1914, 0.0886], ["O", "18f", 0.0895, 0.2149, 0.3998], ["O", "18f", 0.0928, 0.2156, 0.6969]], "relaxed_in": "r²SCAN", "starting_structure": "a calculated one from the Materials Project"}, "ground_state": {"method": "r²SCAN", "program": "dft", "energy_above_hull_meV_per_atom": 0, "magnetic_order": "none"}, "notes_on_the_results": {"notes": ["The conductivity isn't settled, since the mesh of phonons is too coarse for it.", "The solution itself came to 2.51 W/(m K), as a mean over directions. That and the figures below may be far off, and count as no values. The force constants were fitted to the forces in 48 randomly displaced supercells, with Born charges found by perturbation theory with r²SCAN.", "By direction, the solution came to 2.71 W/(m K) in the plane of a and b, and 2.12 along c. These values by direction aren't settled, since the mesh of phonons is too coarse for them.", "The heat capacity is 2.18 MJ/(m³ K). In displacements as large as classical thermal motion's, the cubic forces are 15% of the harmonic ones. The strongest bonds set that figure, which says little of a loosely held atom. Over all the modes, most of which carry little heat, the phonons' widths are on average 2.6% of their frequencies. Four-phonon collisions make 14% of the scattering of those that carry the heat.", "Half of the heat is carried by phonons below 51 cm⁻¹, and nine tenths below 210, in a spectrum that reaches 1043 and whose widest gap runs from 570 to 868. Half is carried by free paths of over 30 nm, in modes that hold 0.39% of the heat capacity. Half is carried by phonons that are faster than 3.1 km/s, and half by those that live longer than 9.2 ps. These medians follow whichever modes still carry the heat, so more scattering can raise them.", "By frequency, in steps of 50 cm⁻¹ from zero, the shares of the heat are 44, 28, 9, 7, 4, 1 and 2%, with 5% above 350. By branch, counted from the lowest at each wavevector, the first 6 carry 20, 26, 22, 1, 1 and 1%, and the other 96 together 27%.", "These are the 8 modes with the largest shares of the heat on this mesh of 225 wavevectors, each with its number of equivalent wavevectors, its frequency, speed and lifetime, and their joint share: branch 3 at q = (1/5, 0, 0), ×6, 52 cm⁻¹, 5.2 km/s, 13 ps, 9.7%; branch 2 at q = (1/5, 0, 0), ×6, 34 cm⁻¹, 3.7 km/s, 24 ps, 8.9%; branch 2 at q = (0, 1/5, 1/3), ×6, 36 cm⁻¹, 3.2 km/s, 21 ps, 5.0%; branch 3 at q = (0, 0, 1/3), ×2, 26 cm⁻¹, 5.1 km/s, 40 ps, 4.6%; branch 2 at q = (1/5, 0, 1/3), ×6, 39 cm⁻¹, 3.6 km/s, 15 ps, 4.4%; branch 1 at q = (0, 1/5, 1/3), ×6, 32 cm⁻¹, 3.1 km/s, 20 ps, 4.4%; branch 1 at q = (1/5, 0, 0), ×6, 32 cm⁻¹, 3.3 km/s, 13 ps, 4.0%; branch 3 at q = (1/5, 0, 1/3), ×6, 57 cm⁻¹, 4.4 km/s, 6.7 ps, 3.0%. The modes nearest Γ also stand for the longer waves that the mesh misses, so their shares, and those of the lowest frequencies, depend on the mesh.", "It would be 15% higher without four-phonon scattering, the same with one isotope of each element, and the same by relaxation times. Tunnelling between modes gives 26% of it, or 0.65 W/(m K), which is left out of the shares of the heat above. Our own correction for the longest sound waves, which phono3py's mesh samples poorly, gives 14% of the conductivity. In grains of 100 nm, whose walls scatter every phonon, it is 1.99 W/(m K), or 79% as much. That includes 0.65 W/(m K) of tunnelling, which was calculated again with the walls' scattering added to the modes' widths. Of the heat in those grains, tunnelling aside, half is carried below 59 cm⁻¹ and nine tenths below 248, and the lowest three branches carry 58%. Tunnelling isn't calculated again for the mean values without four-phonon scattering and with one isotope of each element, but is held at 0.65 W/(m K).", "By the fitted force constants, the lowest optical mode at Γ is 78 cm⁻¹, with 75% of its kinetic energy on O (27% on O4 and 23% on O3) and 25% on Se; and the lowest mode of the waves that double the cell, at q = (1/2, 0, 1/2), is 55 cm⁻¹, with 59% of its kinetic energy on O (24% on O1 and 13% on O2) and 35% on Se. A mode can be low because its atoms are heavy, so these shares needn't show which atom is held most loosely.", "A separate calculation of its harmonic spectrum, by frozen waves, found no imaginary mode at its own wavevectors.", "The remaining notes are on the crystal's structure and ground state.", "Learned potentials relaxed some other structures of this formula and put them higher, and DFT didn't calculate them, so one may still be lower."]}, "run_times": {"this_property": ["Drawing of randomly displaced supercells: 3 s on 4 vCPUs (AMD EPYC).", "r²SCAN single point, 8 runs: from 22 s (136 atoms, 2 k-points) to 2.1 min (170 atoms, 4 k-points) on 4 vCPUs, summing to 8.1 min.", "r²SCAN single point, 8 runs: from 3 s (136 atoms, 4 k-points) to 3 s (170 atoms, 4 k-points) on one H100 GPU, summing to 25 s.", "r²SCAN single point, 36 runs: from 5 s (102 atoms, 2 k-points) to 41 s (170 atoms, 4 k-points) on 16 vCPUs, summing to 11 min.", "r²SCAN DFPT permittivity and Born charges with their ground state (34 atoms, 25 k-points, further k-points of its own for the field's response): 84 s on 4 vCPUs (Intel Xeon Platinum 8375C).", "phono3py and FourPhonon, phonon Boltzmann transport with three-phonon scattering and randomly sampled four-phonon processes, after a fit of force constants to given forces (34 atoms, 225 three-phonon q-points): 6.3 min on 16 vCPUs (Intel Xeon).", "Together these used 5.4 vCPU-hours and 25 s of an H100."]}}